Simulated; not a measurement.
{"formula": "Ti2GeSi3", "space_group": "Pmmn", "property": "surface energy and work function", "of": {"face": "(1 0 0)", "termination": "Ti2GeSi3, with Ti2GeSi3 at 1.78 Å beneath it as cut"}, "method": {"name": "r²SCAN on a slab", "program": "dft", "known_error": "In our r²SCAN tests, work functions were 0.2 eV too low on average and up to 0.7 (37 faces of 16 crystals), and five elements' mean surface energies within 21% of measurement; compounds' are untested."}, "notes": ["The surface stress is rough: in our test on one face of a metal, it went from 0.8 to 1.9 N/m with the mesh and the thickness.", "The cut breaks 20.2 Ti–Si (2.59 to 2.95 Å), 12.1 Ti–Ge (2.61 to 2.88 Å) and 8.1 Si–Si (2.52 Å) bonds per nm², for the two new faces together.", "The slab is bare and stoichiometric. A learned potential (PET-OMat) chose its cut and starting positions, from which r²SCAN relaxed it. A reconstruction may have been missed, and no other thickness was tried."], "structure": {"origin_choice": 2, "cell": {"a": 3.553, "b": 3.582, "c": 13.816}, "sites": [["Ti", "2a", 0.25, 0.25, 0.1443], ["Ti", "2b", 0.25, 0.75, 0.3567], ["Ge", "2a", 0.25, 0.25, 0.8074], ["Si", "2a", 0.25, 0.25, 0.4999], ["Si", "2b", 0.25, 0.75, 0], ["Si", "2b", 0.25, 0.75, 0.6856]], "relaxed_in": "r²SCAN", "starting_structure": "an ordered model of a disordered alloy, made by putting other elements into a structure from the Materials Project or the Crystallography Open Database and relaxing it with the learned potential PET-OMat", "slab": {"atoms": 36, "thickness_A": 10.7, "surface_cell": {"a": 3.58, "b": 13.82, "gamma": 90.0}}}, "values": {"surface_energy_J_per_m2": 1.99, "work_function_eV": 4.44, "tensile_surface_stress_averaged_over_directions_N_per_m": 2.1, "outer_atoms_move_out_from_slab_middle_A": {"Ti": -0.12, "Ge": 0.28, "Si": {"least": -0.06, "greatest": 0.05}}}, "ground_state": {"method": "r²SCAN", "program": "dft", "energy_above_hull_meV_per_atom": 38, "magnetic_order": "none"}, "run_times": {"this_property": ["The learned potential PET-OMat, first guess at the structure, which DFT may not use (12 atoms): 10 s on 4 vCPUs (Intel Xeon).", "The learned potential PET-OMat, screening and relaxations of candidate slabs, 3 runs (at most 112 atoms): from 26 s (1 face) to 2.5 min (13 faces) on 16 vCPUs, summing to 3.4 min.", "r²SCAN relaxation in a fixed cell, 3 runs (cell with vacuum): from 13 s (12 atoms, 121 k-points, 5 steps) to 27 s (36 atoms, 33 k-points, 5 steps) on 16 vCPUs (AMD EPYC), summing to 66 s.", "r²SCAN single point, 6 runs: from 9 s (12 atoms, 1,280 k-points) to 65 s (36 atoms, 64 k-points, cell with vacuum) on 16 vCPUs, summing to 2.5 min.", "Together these used 1.9 vCPU-hours.", "These runs were for 3 cuts of its faces together."]}}